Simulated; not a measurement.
{"formula": "La5AgSe8", "space_group": "I-4", "property": "Seebeck coefficient against doping and temperature", "of": {"carriers": "electrons"}, "method": {"name": "Boltzmann equation at a constant relaxation time, on HSE06's bands with spin–orbit coupling, as our own script fitted them to its levels and r²SCAN's", "program": "The DFT code and BoltzTraP2 26.3.1", "known_error": "In our only tests with gaps over 1 eV in r²SCAN, on three oxides and TiCoSb, whose gaps reach 2.2 eV, it fell short of all 14 measured coefficients, typically by a third."}, "notes": ["BoltzTraP2 interpolated the bands from 84 k-points that symmetry leaves distinct, and misses further points near the edges by about 4 meV.", "Each mass is that of one parabolic band with as many electrons and the same conductivity or Seebeck coefficient.", "The values without an axis are for grains of all orientations side by side.", "While one sign of carrier conducts, the coefficient depends on how the relaxation time changes with energy, and not on its length. The second set of values has scattering in proportion to the density of states, which in doped crystals missed measurements by more, nearly always falling short, and sometimes had the wrong sign.", "Doping only moves the Fermi level in the static crystal's bands, which is crude at 10²¹ per cm³. Phonon drag and polarons are left out, and whether the crystal can be so doped or so heated isn't calculated.", "The remaining notes are on the crystal's structure and ground state.", "r²SCAN+rVV10 puts Cu's and Ag's filled d levels too high, so such a compound's gap is typically 0.6 to 1.1 eV too narrow, and can close."], "structure": {"cell": {"a": 8.982, "c": 9.111}, "sites": [["Ag", "2a", 0, 0, 0], ["La", "2c", 0, 0.5, 0.25], ["La", "8g", 0.1303, 0.251, 0.6317], ["Se", "8g", 0.0684, 0.3176, 0.955], ["Se", "8g", 0.0777, 0.1806, 0.3138]], "relaxed_in": "r²SCAN+rVV10", "starting_structure": "a calculated one from the Materials Project"}, "values": {"net_doping_per_cm3": [1e+18, 1e+19, 1e+20, 1e+21], "seebeck_coefficient_microvolt_per_K": {"300 K": [-438, -246, -89, -47], "600 K": [-538, -342, -165, -84], "900 K": [-614, -417, -233, -116]}, "seebeck_coefficient_with_scattering_by_density_of_states_microvolt_per_K": {"300 K": [-382, -193, -46, 10], "600 K": [-470, -274, -94, 10], "900 K": [-526, -329, -140, -8]}, "seebeck_coefficient_by_axis_microvolt_per_K": {"a": {"300 K": [-438, -245, -89, -42], "600 K": [-538, -342, -165, -75], "900 K": [-611, -414, -229, -103]}, "c": {"300 K": [-441, -248, -87, -67], "600 K": [-537, -341, -163, -118], "900 K": [-625, -428, -248, -156]}}, "conductivity_over_relaxation_time_1e18_per_ohm_m_s": {"300 K": [0.041, 0.41, 3.6, 19], "600 K": [0.035, 0.35, 3.1, 19], "900 K": [0.028, 0.28, 2.6, 18]}, "conductivity_over_relaxation_time_by_axis_1e18_per_ohm_m_s": {"a": {"300 K": [0.049, 0.48, 4.2, 23], "600 K": [0.041, 0.41, 3.7, 22], "900 K": [0.033, 0.33, 3.1, 20]}, "c": {"300 K": [0.026, 0.26, 2.3, 11], "600 K": [0.022, 0.22, 2.0, 12], "900 K": [0.018, 0.18, 1.7, 13]}}, "fermi_level_above_the_conduction_band_bottom_eV": {"300 K": [-0.07, 0.0, 0.1, 0.34], "600 K": [-0.2, -0.07, 0.07, 0.32], "900 K": [-0.36, -0.18, 0.02, 0.29]}, "conductivity_mass_in_electron_masses": {"300 K": [0.68, 0.69, 0.79, 1.5], "600 K": [0.81, 0.82, 0.91, 1.5], "900 K": [1.0, 1.0, 1.1, 1.6]}, "seebeck_mass_in_electron_masses": {"300 K": [0.65, 0.65, 0.67, 1.6], "600 K": [0.7, 0.71, 0.75, 1.5], "900 K": [0.85, 0.85, 0.91, 1.4]}, "highest_power_factor_over_relaxation_time_1e10_W_per_m_K2_s": {"300 K": 4.2, "600 K": 13, "900 K": 24}, "doping_at_that_power_factor_per_cm3": {"300 K": 1e+21, "600 K": 1e+21, "900 K": 1e+21}, "seebeck_coefficient_at_that_power_factor_microvolt_per_K": {"300 K": -47, "600 K": -84, "900 K": -116}, "with_a_coefficient_of_at_least_100_microvolt_per_K": {"highest_power_factor_over_relaxation_time_1e10_W_per_m_K2_s": {"300 K": 3.1, "600 K": 9.6}, "doping_at_that_power_factor_per_cm3": {"300 K": 4e+19, "600 K": 4e+20}, "seebeck_coefficient_at_that_power_factor_microvolt_per_K": {"300 K": -143, "600 K": -100}}, "gap_of_these_bands_eV": 2.13}, "ground_state": {"method": "r²SCAN+rVV10", "program": "dft", "energy_above_hull_meV_per_atom": 16, "magnetic_order": "none"}, "notes_on_the_results": {"notes": ["The bands are r²SCAN's, corrected by a fit to HSE06's own levels at 35 k-points. Near the edges the fit misses a point that is left out of it by about 4 meV, on average.", "The bands have a gap of 2.13 eV, against a gap of 1.69 eV in r²SCAN with spin–orbit coupling. HSE06 places f bands only roughly, so these results would be unreliable if the narrow f bands of La lay near a band edge, which this calculation doesn't tell.", "Within 0.3 eV of their bottom, the conduction bands have minima at Γ (one valley) and at Γ (one valley, 0.29 eV higher).", "The highest power factor is sought among the dopings of 10¹⁷ to 10²¹ per cm³ that give the coefficient the carriers' own sign, and leave the Fermi level within 0.5 eV of the gap. At 300, 600 and 900 K it is still rising at one of those limits. At 300 and 600 K its coefficient is under 100 μV/K in size, so the carriers' own conduction of heat would leave a poor thermoelectric."]}, "run_times": {"this_property": ["r²SCAN single point, 2 runs (14 atoms): 7 s (3×3×3 k-mesh) and 32 s (108 k-points) on 4 vCPUs.", "r²SCAN single point with band energies, 2 runs (14 atoms, 3×3×3 k-mesh): 9 s (bands at 8 k-points) and 24 s (bands at 45 k-points) on 4 vCPUs.", "r²SCAN+SOC single point with band energies, 7 runs (14 atoms, 3×3×3 k-mesh): from 15 s (bands at 5 k-points) to 52 s (bands at 39 k-points) on 16 vCPUs (AMD EPYC), summing to 3.6 min.", "Gaussian-process model of a hybrid's correction to the bands, 3 runs: 1 to 2 s each on 4 vCPUs (AMD EPYC), summing to 5 s.", "HSE06+SOC single point with band energies, 5 runs (14 atoms, 16 k-points, bands at 6 k-points, light settings): 3.3 to 4.3 min each on 32 vCPUs (AMD EPYC), summing to 18 min.", "BoltzTraP2, band interpolation and Boltzmann transport (14 atoms, 28 bands, 84 irreducible k-points): 7 s on 4 vCPUs (AMD EPYC).", "BoltzTraP2, band interpolation and search for valleys (14 atoms, 28 bands, 84 irreducible k-points): 3 s on 4 vCPUs (AMD EPYC).", "Together these used 11 vCPU-hours."]}}